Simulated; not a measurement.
{"formula": "CaIrF5", "space_group": "C2/c", "property": "elastic stiffness", "method": {"name": "r²SCAN, from the stresses under small strains with the atoms relaxed, at 0 K", "program": "dft", "known_error": "In our tests of r²SCAN on semiconductors and insulators without moments, the bulk modulus was typically 6% from the measured one (167 crystals), and the shear modulus 4%, mostly too high (57)."}, "notes": ["The values leave out spin–orbit coupling.", "The remaining notes are on the crystal's structure and ground state.", "In our tests on compounds of Rh, Ir, Pd, Pt or Au with oxygen or a halogen, the gap in r²SCAN was typically 30 to 50% narrower than HSE06's, which may itself be too wide.", "With spin–orbit coupling a gap in r²SCAN is usually too narrow, so it needn't be nearer the real one than the gap without."], "caution": "Some of these results are doubtful; see the notes after them.", "values": {"bulk_modulus_GPa": null, "shear_modulus_GPa": null, "young_modulus_GPa": null, "poisson_ratio": null, "elastically_stable": null, "elastic_constants_GPa": null, "density_g_per_cm3": 5.15}, "structure": {"cell": {"a": 9.143, "b": 6.671, "c": 7.604, "beta": 114.36}, "sites": [["Ca", "4e", 0, 0.4636, 0.25], ["Ir", "4a", 0, 0, 0], ["F", "4e", 0, 0.1018, 0.25], ["F", "8f", 0.01, 0.2995, 0.9721], ["F", "8f", 0.2378, 0.0259, 0.6238]], "relaxed_in": "r²SCAN", "starting_structure": "a calculated one from the Alexandria database"}, "ground_state": {"method": "r²SCAN", "program": "dft", "energy_above_hull_meV_per_atom": 57, "magnetic_order": "none"}, "notes_on_the_results": {"notes": ["A strain of about 1% moves atoms by up to 0.30 Å, too far for the stresses to be taken as linear in it, so there are no reliable elastic constants. The crystal is very soft along that motion, or unstable. Atoms of the site F1, counting that element's sites in the structure's order, move furthest, one of them roughly along [201], under the strain ε₂ = −1%, ε₄ = +1.5% (x along a and y in the plane of a and b).", "A linear fit to the stresses all the same gives, in GPa, C₁₁ = 176, C₁₂ = 11.6, C₁₃ = 58.4, C₂₂ = 143, C₂₃ = 46.9, C₃₃ = 124, C₄₄ = 19.2, C₅₅ = 56.3, C₆₆ = 4.6, C₁₅ = 62.6, C₂₅ = −16.8, C₃₅ = −22.5, C₄₆ = −0.8 (atoms relaxed under strains of about 1%, x along a and y in the plane of a and b). Hill's mean of those gives a bulk modulus of 74.0 GPa and a shear modulus of 24.7 GPa. These numbers may be far off, and don't count as results."]}, "run_times": {"this_property": ["r²SCAN relaxation in a fixed cell for the elastic constants, 8 runs (14 atoms, 98 k-points): from 10 s (5 steps) to 30 s (7 steps) on 16 vCPUs, summing to 2.4 min."]}}